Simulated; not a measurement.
{"formula": "Cs2RuF6", "space_group": "I4/mmm", "property": "altermagnetism and spin splitting", "method": {"name": "r²SCAN", "program": "dft", "known_error": "Its classing of a given order agreed with a second analysis for all 137 antiferromagnets in our tests, so it is as sure as the calculated order and structure."}, "notes": ["These values belong to the calculated collinear order, which may well not be the real one, and another order would have others.", "In the calculated order, spins are opposed in half of the Ru–Ru pairs at 6.33 Å and in all at 6.35 Å. The real crystal's pattern can be another.", "The remaining notes are on the crystal's structure and ground state.", "r²SCAN can choose the wrong magnetic order, or give one to a crystal that really has none."], "caution": "The crystal's structure or ground state is in some doubt; see the notes after the results.", "structure": {"cell": {"a": 6.498, "c": 8.734}, "sites": [["Cs", "4d", 0, 0.5, 0.25], ["Ru", "2a", 0, 0, 0], ["F", "4e", 0, 0, 0.2166], ["F", "8h", 0.2119, 0.2119, 0]], "relaxed_in": "r²SCAN", "starting_structure": "a calculated one from the Alexandria database"}, "values": {"is_altermagnet": false, "largest_spin_moment_within_a_sphere_μB": 1.16}, "ground_state": {"method": "r²SCAN", "program": "dft", "energy_above_hull_meV_per_atom": 0, "magnetic_order": "antiferromagnetic", "kind_of_order_is_decided_in_this_method": false}, "notes_on_the_results": {"notes": ["It isn't an altermagnet, since a translation takes one spin's atoms to the other's, which makes the two spins' bands the same at every k-point. None of the orders that were searched is one.", "The remaining notes are on the crystal's structure and ground state.", "The crystal's relaxation began in space group Fm-3m with 9 atoms in the primitive cell, and didn't keep that symmetry.", "The magnetic order is undecided, since the lowest states are too close to rank with confidence.", "Without a U, the gap in r²SCAN of a compound with moments on an open d shell can be several times too narrow.", "The ground state leaves out spin–orbit coupling, which is strong on Ru, and can change or remove the moments, and with them the order and any gap."]}}